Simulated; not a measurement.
{"formula": "Co2MnAl", "space_group": "P4/mmm", "property": "optical response and colour of a metal", "method": {"name": "r²SCAN", "program": "dft", "known_error": "In our tests on 21 metals, its reflectance near 633 nm missed the measured one by 4 percentage points in the median, but by 19 to 28 in copper, TiN and AuAl₂, and in an earlier test by 38 in VN."}, "notes": ["The spectrum is that of independent particles, without local fields or spin–orbit coupling. The free electrons' damping isn't calculated, but taken as 0.1 eV. The transitions between bands are smeared by 0.1 eV, and their lifetimes, which would smooth peaks and dips, are left out.", "A reflectance is a flat surface's at normal incidence, and the colour is that of its mirror reflection in daylight. They and ε are means over polarisations. The film is free-standing and has that mean ε, and the sunlight is AM1.5G. The sphere is far smaller than the wavelength, and a value for a range is a mean over photon energy.", "These are the figures of the magnetic order that is given, and can change much with that order. The plasma energy and colour can be far off if the moments are false.", "The lowest plasmon is taken as the first energy at which ε₁ rises through zero with an ε₂ under 2, or under 5 if that zero is sharp. The strongest peak of energy loss can lie far higher. Over 8 eV ε₁ often grazes zero, so the plasmon can be many eV wide, and another zero could have counted. Its energy hasn't been tested against measurement.", "The remaining notes are on the crystal's structure and ground state.", "r²SCAN puts the magnetic metals Cr, Fe and Co too low in energy beside many of their compounds, so one that has been made can seem unstable, most of all where that element is among its competing phases.", "r²SCAN can give a metal moments that are too large, or that the real one lacks, and can choose the wrong order."], "caution": "The crystal's structure or ground state is in some doubt; see the notes after the results.", "structure": {"cell": {"a": 3.991, "c": 2.851}, "sites": [["Co", "2e", 0, 0.5, 0.5], ["Mn", "1a", 0, 0, 0], ["Al", "1c", 0.5, 0.5, 0]], "relaxed_in": "r²SCAN", "starting_structure": "a calculated one from the Open Quantum Materials Database"}, "values": {"unscreened_plasma_energy_of_free_electrons_eV": 3.37, "least_unscreened_plasma_energy_over_polarisations_eV": 3.27, "polarisation_of_plasmon_and_onset": "none, as they are those of the mean ε", "lowest_plasmon_eV": 17.9, "interband_onset_eV": null, "reflectance_percent": {"450 nm": 51, "550 nm": 47, "633 nm": 47, "650 nm": 46}, "permittivity_at_633_nm": {"ε1": 11, "ε2": 18}, "interband_ε2": {"0.5 eV": 75, "0.75 eV": 37, "1 eV": 22, "1.25 eV": 15, "1.5 eV": 12, "2 eV": 18, "3 eV": 25, "5 eV": 7.5}, "colour_CIELAB": {"L*": 74, "a*": 3, "b*": -4, "C*": 4}, "sunlight_absorbed_by_an_opaque_piece_percent": 48, "daylight_through_a_10_nm_film_percent": 24, "width_of_hyperbolic_range_eV": 0.0, "absorption_of_a_small_sphere_in_water_um2_per_um3": {"400 to 700 nm": 9.5, "700 to 1350 nm": 7.0}, "mean_interband_ε2_from_800_to_2500_nm": 27}, "ground_state": {"method": "r²SCAN", "program": "dft", "energy_above_hull_meV_per_atom": 28, "magnetic_order": "ferromagnetic"}, "notes_on_the_results": {"notes": ["The free electrons' plasma energy is 3.37 eV (3.4 across c and 3.3 along c). The mean ε₁ first rises through zero at 1.28 eV, but with an ε₂ of 15 that is too damped to count as a plasmon. The lowest zero that is sharp, or has little loss, is the plasmon at 17.90 eV.", "Up to 8 eV, the mean ε₂ of the transitions between bands has local peaks of 26 at 2.9 eV, 9.1 at 5.2 eV and 6.8 at 7.1 eV. It is already over 1 at 0.3 eV, the lowest energy that is looked at, so no onset is given. A clear window, in which it stays under 1 just above the plasmon, is looked for only where the plasmon lies under 5 eV.", "At 633 nm, depending on the polarisation, it reflects 47% across c and 45% along c, a contrast of 3 points by the unrounded values.", "Between 0.5 and 5 eV, a small sphere of it in water absorbs with its most prominent peak at 4.72 eV, where its cross-section for each volume is 66 μm² per μm³ and ε is −1.3 + 5.8i for the polarisation that absorbs most. The sphere's plasmon needs ε₁ near −3.5 and a small ε₂.", "From 4.82 eV to 5.21 eV, ε₁ is negative for one polarisation and positive for another, and that is the widest of several such stretches. But to count as hyperbolic it has to be larger in size than ε₂ in both, and no such range is 0.05 eV wide. Within that stretch it comes nearest at 4.88 eV, where ε is −1.2 + 7.7i across c and 0.85 + 5.7i along c.", "The remaining notes are on the crystal's structure and ground state.", "Another structure of this formula, one from the Materials Project in space group Fm-3m, lies 20 meV per atom below the crystal."]}, "run_times": {"this_property": ["r²SCAN single point with independent-particle optics (4 atoms, 4,608 k-points, 31 empty bands, spin-polarised): 41 min on 4 vCPUs (AMD EPYC)."]}}